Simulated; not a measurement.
{"formula": "Li2PtH6", "space_group": "Fm-3m", "property": "point defect", "of": {"defect": "interstitial Pt"}, "method": {"name": "r²SCAN supercell at one k-point, searched from several starting structures in PBEsol, corrected for its size, and set against HSE06's band edges", "program": "VASP 6.6.1, with our DFT code for the band edges and the permittivity, and pydefect 0.10.1 for the correction"}, "notes": ["The remaining notes are on the crystal's structure and ground state.", "The gap in r²SCAN is typically 20 to 30% too narrow, by our tests."], "caution": "Some of these results are doubtful; see the notes after them.", "structure": {"cell": {"a": 6.692}, "sites": [["Li", "8c", 0.25, 0.25, 0.25], ["Pt", "4a", 0, 0, 0], ["H", "24e", 0.2436, 0, 0]], "relaxed_in": "r²SCAN", "starting_structure": "a calculated one from the Materials Project"}, "values": {"host_band_gap_eV": 3.9, "stable_charges": [4, 3, 2, 1, 0, -1, -2], "further_charges_may_be_stable": true, "transition_levels": [{"charges": "+4/+3", "above_valence_band_eV": 1.41, "below_conduction_band_eV": 2.49}, {"charges": "+3/+2", "above_valence_band_eV": 1.58, "below_conduction_band_eV": 2.32}, {"charges": "+2/+1", "above_valence_band_eV": 1.87, "below_conduction_band_eV": 2.03}, {"charges": "+1/0", "above_valence_band_eV": 2.51, "below_conduction_band_eV": 1.39}, {"charges": "0/-1", "above_valence_band_eV": 3.66, "below_conduction_band_eV": 0.24}, {"charges": "-1/-2", "above_valence_band_eV": 3.68, "below_conduction_band_eV": 0.22}], "formation_energy_with_fermi_level_at_valence_band_top_eV": {"+4": -5.69, "+3": -4.28, "+2": -2.71, "+1": -0.84, "0": 1.67, "-1": 5.33, "-2": 9.01}, "formation_energy_with_fermi_level_in_mid_gap_eV": 1.11, "growth_for_these_energies": {"chemical_potentials_from_elements_at_0_K_eV": {"Pt": -0.23}, "in_equilibrium_with": ["solid Li₂PtH₄ from our own calculations", "solid LiPt₃ from Alexandria"]}, "opposite_growth": {"chemical_potentials_from_elements_at_0_K_eV": {"Pt": -1.14}, "in_equilibrium_with": ["solid Li₂PtH₄ from our own calculations", "solid LiH from the Materials Project"], "adds_to_formation_energy_eV": 0.92}, "unpaired_electrons": {"+4": 0, "+3": 1, "+2": 0, "+1": 1, "0": 0, "-1": 1, "-2": 0}, "capture_of_a_carrier": {"charge_before": 2, "captures": "electron", "zero_phonon_line_eV": 2.03, "relaxation_energy_eV": 0.67, "mean_phonon_energy_meV": 97, "huang_rhys_factor": null, "classical_barrier_to_nonradiative_capture_eV": 0.7, "emission_peak_if_radiative_eV": 1.37, "emission_width_at_300_K_eV": 0.61}}, "ground_state": {"method": "r²SCAN", "program": "our DFT code", "energy_above_hull_meV_per_atom": 0, "magnetic_order": "none"}, "notes_on_the_results": {"notes": ["Charges from +4 to −2 were calculated, in a supercell of 72 atoms whose images lie 9.5 Å apart. There, at one mean-value k-point, away from Γ, VASP relaxed 16 defect structures with PBEsol, and then, with r²SCAN, the best at each charge that the defect held. A relaxation stops, often at its first step in the second functional, once it is predicted to gain under 4 meV more in the first or 8 meV in the second, and that gain is counted. One that runs out of steps may have up to 50 meV left. The size correction (after Kumagai and Oba) uses a static permittivity of 12.3.", "Aligned by the mean electrostatic potential, HSE06's valence-band top lies 0.37 eV below r²SCAN's, and its conduction-band bottom 0.23 eV above r²SCAN's, whose gap is 3.30 eV with the supercell's settings. These values leave out spin–orbit coupling, which narrows the ground state's gap by 0.06 eV. Unless it is said below, a deep level stays put while those edges move, so its depth changes by that edge's shift.", "At a charge of +4, it has 6 H at 1.67 to 1.70 Å, and 4 H atoms have moved 0.7 to 0.8 Å off their sites. At a charge of +3, with one unpaired electron and 43% of the atoms' spin on one Pt, it has 6 H at 1.71 to 1.79 Å, and 4 H atoms have moved 0.7 to 0.8 Å off their sites. At a charge of +2, it has 6 H at 1.67 to 1.90 Å. At a charge of +1, with one unpaired electron and 45% of the atoms' spin on one Pt, it has 6 H at 1.74 to 1.78 Å. At a charge of 0, it has 6 H at 1.74 to 1.80 Å.", "By these energies the crystal can't form from H₂ at 1000 K and 1 bar (−0.71 eV for H), so the growth that needs the least of that gas is taken, whether or not it is the best. From its element at 0 K, whatever else that would form, it costs 0.23 eV less.", "At a charge of +2 the defect can capture an electron from the conduction-band bottom, which frees 2.03 eV. The atoms then move, by 6.1 amu^½ Å in mass-weighted distance, and give 0.67 eV to phonons, so the emission peaks at 1.37 eV. Of that relaxation, 0.28 eV is the correction for the cell's size, mostly for the ions' polarisation beyond it. The motion and its forces are only those within the cell. By the forces that set off that motion, the phonons' mean energy is 97 meV, and so the Huang–Rhys factor is 6.9. That makes the band 0.60 eV wide at half its height in the cold, and 0.61 eV at 300 K. The two states' parabolas cross 0.70 eV up, which is the classical barrier to capture without light. Any error in HSE06's gap passes into these energies. Stiff modes rule the phonons' mean energy, and far softer ones the atoms' motion, so that Huang–Rhys factor can't be trusted. This isn't the light of a transition within Pt's own d or f shells, which wasn't calculated. In our tests in GaN, this method's emission peaks were 0.15 to 0.9 eV too low.", "At a charge of +4 and −2 at least one starting structure didn't settle, or rearranged the whole cell, and is left out. Where Pt has a partly filled d or f shell, its levels are less sure, since r²SCAN misplaces such a shell. That near the conduction-band bottom, and at so high a charge, (−1/−2) may not lie in the gap at all, given the error of the correction for the cell's size.", "With the Fermi level less than 1.43 eV above the valence-band top its energy is below zero, so it would form until it had pushed the Fermi level back.", "The size correction reaches 2.8 eV, so the energy at a charge of +4 and +3 is less sure. The level (−1/−2) lies inside r²SCAN's own conduction band, and would leave the gap if it moved with that edge to HSE06's. The charges +3 and −1 are stable by 0.08 eV at most, which is within this method's error, so they may not all be stable. Its structure at a charge of −1 and −2 isn't described here, and may differ by bonds that are broken or made. No charge more positive than +4 was calculated, though it may reach one, so a level may be missing, and the formation energy too high. Each charge's spin was chosen at a k-point that splits degenerate levels, and in PBEsol unless another came close there, so a higher one may be the true one. Only its likeliest places were calculated, so a lower one may have been missed. Only the nearest neighbours are listed, so longer bonds may be left out. In such a compound of Pt, HSE06's gap may be too wide as well as too narrow, and the levels' depths err with it. The edges' error also passes into the formation energies of charged states, and of those with a shallow or localised carrier."], "on_the_method": {"known_error": "This sort of defect wasn't checked systematically, but donors' levels deeper than 0.1 eV were 0.4 eV from measured ones on average, and anion vacancies' 0.6 eV; formation energies were 0.5 eV off for Schottky and Frenkel pairs, nearly all in halides, and a like calculation of neutral oxygen vacancies was 0.8 eV off."}}, "run_times": {"this_property": ["Our DFT code, HSE06 single point with band energies (9 atoms, 4×4×4 k-mesh, bands at 2 k-points): 4 s on 16 vCPUs (Intel Xeon).", "Our DFT code, r²SCAN single point with band energies (9 atoms, 6×6×6 k-mesh, bands at 4 k-points): 3 s on 4 vCPUs (AMD EPYC).", "Our DFT code, r²SCAN DFPT Γ-point phonons, permittivity and Born charges with their ground state (9 atoms, 5×5×5 k-mesh, 6×6×6 k-mesh for the field's response in a reduced basis, 10×10×10 k-mesh for the sum of the electric susceptibility): 71 s on 4 vCPUs (Intel Xeon).", "pydefect, finite-size charge corrections, 24 runs: 2 to 3 s each on 4 vCPUs (AMD EPYC), summing to 60 s.", "Its runs, timed or not, include those on the perfect crystal, and any on an element, but not those behind its hull of competing phases."]}}